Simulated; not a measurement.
{"formula": "Bi2O2S", "space_group": "Pnnm", "property": "surface energy and band edges", "of": {"face": "(0 1 0)", "termination": "half a plane of S, with Bi at 1.73 Å beneath it as cut"}, "method": {"name": "r²SCAN on a slab, with HSE06 for the band edges that are marked so", "program": "dft", "known_error": "In our tests on ten faces, ionisation energies were on average 0.4 eV off in HSE06 and 0.8 in r²SCAN, and up to 1.1 and 1.7 too low (MgO), and seven faces' affinities 0.3 and 0.4 eV off on average, and up to 0.9 and 1.2; the surface energy is untested."}, "notes": ["The cut leaves half of one plane on each side, and a face that ends in a whole plane can have very different values.", "The cut breaks 13.3 Bi–S (3.00 Å) bonds per nm², besides 13.3 Bi–S (3.53 Å) contacts, for the two new faces together.", "The slab is bare and stoichiometric. A learned potential (PET-OMat) chose its cut and starting positions, from which r²SCAN relaxed it, with its middle held. A reconstruction may have been missed.", "The remaining notes are on the crystal's structure and ground state.", "Without spin–orbit coupling, the gap in r²SCAN of a compound of Pb, Bi or Po can be far wider than the real one, as it is in PbTe and Bi₂Te₃.", "With spin–orbit coupling a gap in r²SCAN is usually too narrow, so it needn't be nearer the real one than the gap without."], "structure": {"cell": {"a": 3.92, "b": 11.965, "c": 3.849}, "sites": [["Bi", "4g", 0.1111, 0.3556, 0], ["O", "4g", 0.4232, 0.7486, 0], ["S", "2a", 0, 0, 0]], "relaxed_in": "r²SCAN", "starting_structure": "a calculated one from the Materials Project", "slab": {"atoms": 40, "thickness_A": 23.9, "surface_cell": {"a": 3.85, "b": 7.84, "gamma": 90.0}}}, "values": {"surface_energy_J_per_m2": 0.46, "ionisation_energy_eV": 5.68, "electron_affinity_eV": 4.45, "ionisation_energy_hse06_eV": 5.96, "electron_affinity_hse06_eV": 4.38, "gap_at_face_eV": 1.23, "tensile_surface_stress_averaged_over_directions_N_per_m": -0.1, "outer_atoms_move_out_from_slab_middle_A": {"S": -0.32}}, "ground_state": {"method": "r²SCAN", "program": "dft", "energy_above_hull_meV_per_atom": 0, "magnetic_order": "none"}, "notes_on_the_results": {"notes": ["The values leave out spin–orbit coupling, which takes the crystal's gap from 1.23 to 0.92 eV, and can move both band edges."]}, "run_times": {"this_property": ["The learned potential PET-OMat, first guess at the structure, which DFT may not use (10 atoms): 11 s on 4 vCPUs (Intel Xeon).", "The learned potential PET-OMat, screening and relaxations of candidate slabs, 3 runs (at most 128 atoms): from 45 s (1 face) to 4.1 min (13 faces) on 16 vCPUs, summing to 5.7 min.", "r²SCAN relaxation in a fixed cell, 7 runs (cell with vacuum): from 55 s (40 atoms, 15 k-points, 6 steps) to 6.3 min (50 atoms, 10 k-points, 12 steps) on 16 vCPUs (AMD EPYC), summing to 16 min.", "r²SCAN single point, 9 runs: from 4 s (10 atoms, 84 k-points) to 44 s (30 atoms, 12 k-points, cell with vacuum) on 4 vCPUs (AMD EPYC), summing to 2.6 min.", "r²SCAN single point, 4 runs (cell with vacuum): from 13 s (30 atoms, 12 k-points) to 32 s (50 atoms, 12 k-points) on 16 vCPUs (AMD EPYC), summing to 84 s.", "r²SCAN single point with band energies, 3 runs (cell with vacuum): from 56 s to 2.1 min (both of those: 50 atoms, 12 k-points, bands at 21 k-points) on 16 vCPUs (AMD EPYC), summing to 4.5 min.", "r²SCAN single point with band energies, 2 runs (10 atoms, bands at 1 k-point): 3 s (36 k-points) and 4 s (96 k-points) on 4 vCPUs (AMD EPYC).", "HSE06 single point with band energies (10 atoms, 96 k-points, bands at 1 k-point): 72 s on 16 vCPUs (Intel Xeon).", "HSE06 single point, 3 runs (cell with vacuum): from 88 s (20 atoms, 8 k-points) to 4.2 min (30 atoms, 8 k-points) on 16 vCPUs (AMD EPYC), summing to 7.9 min.", "Together these used 10 vCPU-hours.", "These runs were for 4 cuts of its faces together."]}}